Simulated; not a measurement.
{"formula": "La6PtO12", "space_group": "R-3", "property": "Bader charges", "method": {"name": "r²SCAN, with Bader's analysis of the density", "program": "our DFT code", "known_error": "In our tests on over 100 crystals, our DFT code's and VASP's mean charges of an element differed by 0.01 e in the median, and by about 0.3 e at most, in perchlorates, where our DFT code's match a calculation with all the electrons."}, "notes": ["Sites are numbered by element in the order of the structure's list, and are given only where an element's atoms differ by 0.05 e or more.", "A range is over the atoms of one site, which the magnetic order or its distortion makes unlike.", "A Bader charge is not an oxidation state: in a salt it's usually smaller, and in an alloy it also counts how the atoms share the space.", "Our own script averages the atoms' charges, and gives any maximum of the density on a bond between two like atoms of a non-metal or metalloid to those atoms.", "The values leave out spin–orbit coupling.", "The remaining notes are on the crystal's structure and ground state.", "The ground state's two gaps alone don't show whether spin–orbit coupling has inverted the bands.", "The magnetic orders were compared without spin–orbit coupling, which is strong on Pt, and can change which is lowest.", "r²SCAN can choose the wrong magnetic order, or give one to a crystal that really has none."], "caution": "The crystal's structure or ground state is in some doubt; see the notes after the results.", "structure": {"cell": {"a": 10.319, "c": 9.938}, "sites": [["La", "18f", 0.0478, 0.2557, 0.6488], ["Pt", "3a", 0, 0, 0], ["O", "18f", 0.0377, 0.2279, 0.405], ["O", "18f", 0.0432, 0.1802, 0.894]], "relaxed_in": "r²SCAN", "starting_structure": "a calculated one from the Alexandria database"}, "values": {"mean_charges_e": {"La": 2.13, "Pt": 1.96, "O": -1.23}, "charges_of_unlike_sites_e": {"O1": -1.36, "O2": {"from": -1.13, "to": -1.04}}, "mean_basin_volumes_Å3": {"La": 19.0, "Pt": 12.0, "O": 15.0}}, "ground_state": {"method": "r²SCAN", "program": "our DFT code", "energy_above_hull_meV_per_atom": 51, "magnetic_order": "ferromagnetic"}, "notes_on_the_results": {"notes": ["The remaining notes are on the crystal's structure and ground state.", "A distortion to a lower symmetry strains the crystal by up to 0.5% and shifts atoms by up to 0.06 Å, which is averaged out in the structure that is given.", "Without a U, the gap in r²SCAN of a compound with moments on an open d shell can be several times too narrow.", "By the formula's charges, its Pt has four 5d electrons, and in an octahedron spin–orbit coupling usually leaves such an ion with no moment (J = 0). So the real crystal may well have no moments on Pt, and no order of them. In our tests K₂OsBr₆ and Ba₂YIrO₆ kept their moments even with the coupling, though both are really non-magnetic (Warzanowski et al., doi:10.1103/PhysRevB.108.125120, 2023; and Hammerath et al., arXiv:1707.06027, 2017)."]}, "run_times": {"this_property": ["Our DFT code, r²SCAN single point with Bader charges (19 atoms, 144 k-points, spin-polarised): 71 s on 16 vCPUs (AMD EPYC)."]}}